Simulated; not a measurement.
{"formula": "NiP2O6", "space_group": "C2/c", "property": "infrared spectrum", "method": {"name": "r²SCAN+U (U = 2.4 eV on Ni), from the harmonic vibrations at Γ and the Born charges, with those charges from Berry phases, and with the electronic permittivity in HSE06", "program": "dft", "known_error": "In our tests of r²SCAN on 200 measured infrared and Raman lines of 41 crystals, half of the frequencies were within 1.6% and nine in ten within 7%, soft ones worst, but no intensity was compared with a measurement; none of those tests was on a magnet."}, "notes": ["In our tests HSE06's electronic permittivity was 5% below the measured one in MnO, and 7 to 25% below PBEsol+U's in four oxides.", "By symmetry, the optical modes are 13Ag + 14Bg, seen in Raman spectra alone; and 12Au + 12Bu, seen in infrared spectra alone.", "Only a few kinds of bond are examined in naming a mode's motion, so it may also stretch others.", "The lines are at their harmonic, transverse frequencies. Stability away from Γ wasn't calculated. Intensities are areas, averaged over directions and for a mole of the formula as it's written. A relative one has the largest as 100, and is null where symmetry forbids the line. Brackets give the direction of the field that is absorbed. Only the main shares of the kinetic energy are given.", "The remaining notes are on the crystal's structure and ground state.", "A crystal with this formula and space group has been made, but this one began from another, predicted structure, and needn't have the same arrangement of atoms.", "In our tests on oxides of divalent Mn or Ni, the gap in r²SCAN with a U was mostly too narrow, by up to 1.8 eV.", "r²SCAN+U can choose the wrong magnetic order, or give one to a crystal that really has none."], "values": {"infrared_active_lines": 24, "strongest_line_cm-1": 888, "its_intensity_km_per_mol": 1520, "total_intensity_km_per_mol": 6827, "highest_polar_longitudinal_frequency_cm-1": 1352, "lines": [{"frequency_cm-1": 110, "symmetry": "Ag", "relative_intensity": null, "raman_active": true, "kinetic_energy": "O 81%, P 19%"}, {"frequency_cm-1": 115, "symmetry": "Bu (⊥ b)", "relative_intensity": 0, "raman_active": false, "kinetic_energy": "O 87%"}, {"frequency_cm-1": 123, "symmetry": "Bg", "relative_intensity": null, "raman_active": true, "kinetic_energy": "O 70%, P 29%"}, {"frequency_cm-1": 143, "symmetry": "Au (∥ b)", "relative_intensity": 2, "raman_active": false, "kinetic_energy": "O 64%, Ni 24%"}, {"frequency_cm-1": 167, "symmetry": "Bg", "relative_intensity": null, "raman_active": true, "kinetic_energy": "Ni 60%, O 28%"}, {"frequency_cm-1": 170, "symmetry": "Ag", "relative_intensity": null, "raman_active": true, "kinetic_energy": "Ni 49%, O 32%, P 19%"}, {"frequency_cm-1": 182, "symmetry": "Ag", "relative_intensity": null, "raman_active": true, "kinetic_energy": "O 64%, P 36%"}, {"frequency_cm-1": 194, "symmetry": "Bu (⊥ b)", "relative_intensity": 0, "raman_active": false, "kinetic_energy": "O 69%, Ni 22%"}, {"frequency_cm-1": 204, "symmetry": "Ag", "relative_intensity": null, "raman_active": true, "kinetic_energy": "O 57%, Ni 27%, P 16%"}, {"frequency_cm-1": 221, "symmetry": "Bg", "relative_intensity": null, "raman_active": true, "kinetic_energy": "Ni 83%, O 15%"}, {"frequency_cm-1": 233, "symmetry": "Bu (⊥ b)", "relative_intensity": 2, "raman_active": false, "kinetic_energy": "Ni 48%, O 39%"}, {"frequency_cm-1": 253, "symmetry": "Au (∥ b)", "relative_intensity": 2, "raman_active": false, "kinetic_energy": "O 60%, Ni 32%"}, {"frequency_cm-1": 270, "symmetry": "Bg", "relative_intensity": null, "raman_active": true, "kinetic_energy": "O 65%, Ni 28%"}, {"frequency_cm-1": 284, "symmetry": "Bu (⊥ b)", "relative_intensity": 13, "raman_active": false, "kinetic_energy": "O 51%, Ni 45%"}, {"frequency_cm-1": 295, "symmetry": "Ag", "relative_intensity": null, "raman_active": true, "kinetic_energy": "O 76%, Ni 18%"}, {"frequency_cm-1": 310, "symmetry": "Bg", "relative_intensity": null, "raman_active": true, "kinetic_energy": "O 82%"}, {"frequency_cm-1": 322, "symmetry": "Au (∥ b)", "relative_intensity": 0, "raman_active": false, "kinetic_energy": "O 79%, P 17%"}, {"frequency_cm-1": 346, "symmetry": "Au (∥ b)", "relative_intensity": 4, "raman_active": false, "kinetic_energy": "O 88%"}, {"frequency_cm-1": 358, "symmetry": "Bg", "relative_intensity": null, "raman_active": true, "kinetic_energy": "O 85%"}, {"frequency_cm-1": 365, "symmetry": "Bg", "relative_intensity": null, "raman_active": true, "kinetic_energy": "O 82%"}, {"frequency_cm-1": 369, "symmetry": "Ag", "relative_intensity": null, "raman_active": true, "kinetic_energy": "O 95%"}, {"frequency_cm-1": 379, "symmetry": "Bu (⊥ b)", "relative_intensity": 1, "raman_active": false, "kinetic_energy": "O 78%"}, {"frequency_cm-1": 380, "symmetry": "Au (∥ b)", "relative_intensity": 0, "raman_active": false, "kinetic_energy": "O 83%, P 17%"}, {"frequency_cm-1": 389, "symmetry": "Ag", "relative_intensity": null, "raman_active": true, "kinetic_energy": "O 79%, P 18%"}, {"frequency_cm-1": 394, "symmetry": "Bu (⊥ b)", "relative_intensity": 4, "raman_active": false, "kinetic_energy": "O 78%, P 18%"}, {"frequency_cm-1": 457, "symmetry": "Bg", "relative_intensity": null, "raman_active": true, "kinetic_energy": "O 62%, P 35%"}, {"frequency_cm-1": 464, "symmetry": "Bu (⊥ b)", "relative_intensity": 67, "raman_active": false, "kinetic_energy": "O 64%, P 32%"}, {"frequency_cm-1": 477, "symmetry": "Au (∥ b)", "relative_intensity": 2, "raman_active": false, "kinetic_energy": "O 69%, P 30%"}, {"frequency_cm-1": 491, "symmetry": "Ag", "relative_intensity": null, "raman_active": true, "kinetic_energy": "O 70%, P 30%"}, {"frequency_cm-1": 510, "symmetry": "Au (∥ b)", "relative_intensity": 21, "raman_active": false, "kinetic_energy": "O 71%, P 29%"}, {"frequency_cm-1": 554, "symmetry": "Bu (⊥ b)", "relative_intensity": 1, "raman_active": false, "kinetic_energy": "O 66%, P 31%"}, {"frequency_cm-1": 562, "symmetry": "Bg", "relative_intensity": null, "raman_active": true, "kinetic_energy": "O 71%, P 28%"}, {"frequency_cm-1": 562, "symmetry": "Ag", "relative_intensity": null, "raman_active": true, "kinetic_energy": "O 66%, P 33%"}, {"frequency_cm-1": 573, "symmetry": "Bg", "relative_intensity": null, "raman_active": true, "kinetic_energy": "O 98%"}, {"frequency_cm-1": 578, "symmetry": "Au (∥ b)", "relative_intensity": 4, "raman_active": false, "kinetic_energy": "O 98%"}, {"frequency_cm-1": 688, "symmetry": "Bu (⊥ b)", "relative_intensity": 11, "raman_active": false, "kinetic_energy": "O 66%, P 33%"}, {"frequency_cm-1": 721, "symmetry": "Ag", "relative_intensity": null, "raman_active": true, "kinetic_energy": "O 69%, P 31%"}, {"frequency_cm-1": 774, "symmetry": "Au (∥ b)", "relative_intensity": 0, "raman_active": false, "kinetic_energy": "P 84%, O 16%", "motion": "stretches P–O"}, {"frequency_cm-1": 780, "symmetry": "Bg", "relative_intensity": null, "raman_active": true, "kinetic_energy": "P 83%, O 17%", "motion": "stretches P–O"}, {"frequency_cm-1": 888, "symmetry": "Bu (⊥ b)", "relative_intensity": 100, "raman_active": false, "kinetic_energy": "O 85%", "motion": "stretches P–O"}, {"frequency_cm-1": 892, "symmetry": "Ag", "relative_intensity": null, "raman_active": true, "kinetic_energy": "O 85%", "motion": "stretches P–O"}, {"frequency_cm-1": 1035, "symmetry": "Au (∥ b)", "relative_intensity": 24, "raman_active": false, "kinetic_energy": "O 73%, P 27%", "motion": "stretches P–O"}, {"frequency_cm-1": 1039, "symmetry": "Bg", "relative_intensity": null, "raman_active": true, "kinetic_energy": "O 75%, P 25%", "motion": "stretches P–O"}, {"frequency_cm-1": 1061, "symmetry": "Au (∥ b)", "relative_intensity": 17, "raman_active": false, "kinetic_energy": "O 97%", "motion": "stretches P–O"}, {"frequency_cm-1": 1072, "symmetry": "Bg", "relative_intensity": null, "raman_active": true, "kinetic_energy": "O 93%", "motion": "stretches P–O"}, {"frequency_cm-1": 1099, "symmetry": "Bu (⊥ b)", "relative_intensity": 58, "raman_active": false, "kinetic_energy": "O 68%, P 32%", "motion": "stretches P–O"}, {"frequency_cm-1": 1163, "symmetry": "Ag", "relative_intensity": null, "raman_active": true, "kinetic_energy": "O 68%, P 32%", "motion": "stretches P–O"}, {"frequency_cm-1": 1247, "symmetry": "Bg", "relative_intensity": null, "raman_active": true, "kinetic_energy": "O 58%, P 42%", "motion": "stretches P–O"}, {"frequency_cm-1": 1247, "symmetry": "Ag", "relative_intensity": null, "raman_active": true, "kinetic_energy": "O 59%, P 41%", "motion": "stretches P–O"}, {"frequency_cm-1": 1259, "symmetry": "Au (∥ b)", "relative_intensity": 70, "raman_active": false, "kinetic_energy": "O 59%, P 41%", "motion": "stretches P–O"}, {"frequency_cm-1": 1267, "symmetry": "Bu (⊥ b)", "relative_intensity": 43, "raman_active": false, "kinetic_energy": "O 59%, P 41%", "motion": "stretches P–O"}]}, "structure": {"cell": {"a": 9.63, "b": 8.739, "c": 4.994, "beta": 108.16}, "sites": [["Ni", "4e", 0, 0.1038, 0.25], ["P", "8f", 0.2114, 0.4086, 0.239], ["O", "8f", 0.1246, 0.0752, 0.6619], ["O", "8f", 0.1476, 0.2533, 0.1919], ["O", "8f", 0.1466, 0.495, 0.4566]], "relaxed_in": "r²SCAN+U (U = 2.4 eV on Ni)", "starting_structure": "a calculated one from the Alexandria database"}, "ground_state": {"method": "r²SCAN+U", "program": "dft", "energy_above_hull_meV_per_atom": 0, "magnetic_order": "antiferromagnetic"}, "notes_on_the_results": {"notes": ["The Born charges, as means over directions and each element's atoms, are 2.28 for Ni, 3.83 for P and −1.65 for O. A line's dipole needn't follow from the mean Born charges, since their principal values run from −3.38 to −0.90 for O."]}, "run_times": {"this_property": ["r²SCAN+U finite-difference Γ-point phonons with their ground state (36 atoms, 24 k-points, spin-polarised): 10 min on 16 vCPUs (Intel Xeon).", "r²SCAN+U single point with Berry-phase polarisation, 28 runs (36 atoms, 45 k-points, spin-polarised): 12 to 85 s each on 16 vCPUs (Intel Xeon), summing to 26 min.", "HSE06 single point (36 atoms, 6 k-points, spin-polarised): 32 s on 16 vCPUs (Intel Xeon).", "HSE06 DFPT permittivity and Born charges with their ground state (36 atoms, 6 k-points, spin-polarised): 25 min on 16 vCPUs (Intel Xeon).", "Together these used 16 vCPU-hours."]}}